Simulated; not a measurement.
{"formula": "C4H5GdN2O7S", "space_group": "P2_1/c", "property": "Mössbauer parameters", "of": {"nucleus": "155Gd"}, "method": {"name": "r²SCAN+rVV10", "program": "dft", "known_error": "In our tests its isomer shifts missed 17 measured ones by 0.02 mm/s on average, of a range of 0.7."}, "notes": ["The parameters are for atoms at rest. Velocities are for the γ ray of 86.5 keV. The coupling is eQVzz, for the ground level's tabulated quadrupole moment Q of +1270 mb (Stone, IAEA, INDC(NDS)-0833, 2021).", "The isomer shift is against a source in SmPd₃, from the density at the nucleus by a straight line that is fitted to the measured shifts of 17 sites. Thirteen of those sites are in closely related silicides, and none is in an oxide. In our tests on three metals, Vzz was 0.4 to 1.6 times the measured one.", "Spin–orbit coupling is left out, which can move the gradients at and beside Gd. In our tests it moved some heavy elements' by next to nothing, and Bi's in Bi₂Se₃ by over half.", "The gradients are those of the magnetic state, whose order, uneven filling of the orbitals or slight distortion can give a site a gradient or an asymmetry that the structure's symmetry forbids.", "The remaining notes are on the crystal's structure and ground state.", "The gap in r²SCAN+rVV10 is typically 20 to 30% too narrow, by our tests.", "r²SCAN+rVV10 can choose the wrong magnetic order, or give one to a crystal that really has none."], "caution": "The crystal's structure or ground state is in some doubt; see the notes after the results.", "values": {"sites": {"Gd": {"isomer_shift_mm_per_s": 0.58, "quadrupole_coupling_mm_per_s": 3.41, "Vzz_1e21_V_per_m2": 7.74, "asymmetry": 0.71, "Vzz_axis": "towards a neighbouring O"}}}, "structure": {"cell": {"a": 11.104, "b": 6.478, "c": 12.109, "beta": 107.8}, "sites": [["Gd", "4e", 0.1615, 0.1366, 0.1065], ["C", "4e", 0.2767, 0.2236, 0.8917], ["C", "4e", 0.391, 0.2341, 0.9918], ["C", "4e", 0.4838, 0.7375, 0.9986], ["C", "4e", 0.4927, 0.2277, 0.1745], ["O", "4e", 0.0415, 0.0196, 0.226], ["O", "4e", 0.0514, 0.6807, 0.5104], ["O", "4e", 0.1331, 0.0075, 0.6007], ["O", "4e", 0.178, 0.1562, 0.9121], ["O", "4e", 0.1978, 0.6203, 0.9394], ["O", "4e", 0.2638, 0.7001, 0.6256], ["O", "4e", 0.2824, 0.2194, 0.2942], ["N", "4e", 0.3782, 0.2124, 0.1007], ["N", "4e", 0.4215, 0.7435, 0.8828], ["H", "4e", 0.0365, 0.0593, 0.8085], ["H", "4e", 0.0807, 0.5273, 0.8055], ["H", "4e", 0.327, 0.7236, 0.8474], ["H", "4e", 0.433, 0.7177, 0.0605], ["H", "4e", 0.4826, 0.7203, 0.2328], ["S", "4e", 0.1632, 0.6758, 0.0423]], "relaxed_in": "r²SCAN+rVV10", "starting_structure": "a measured one from the Crystallography Open Database"}, "ground_state": {"method": "r²SCAN+rVV10", "program": "dft", "energy_above_hull_meV_per_atom": 96, "magnetic_order": "ferromagnetic", "kind_of_order_is_decided_in_this_method": false}, "notes_on_the_results": {"notes": ["No hyperfine field is given, since in our tests at Eu and Gd its contact part was 3 to 8 times the whole measured field.", "The remaining notes are on the crystal's structure and ground state.", "The magnetic order is undecided, since the lowest states are too close to rank with confidence."]}, "run_times": {"this_property": ["r²SCAN+rVV10 single point with electric field gradients (80 atoms, 50 k-points, spin-polarised): 3.5 min on 16 vCPUs (AMD EPYC)."]}}